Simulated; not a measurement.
{"formula": "ZrO(SO4)", "space_group": "C2/c", "property": "orbital make-up of the electronic states", "method": {"name": "r²SCAN, with Löwdin's projections of the states", "program": "our DFT code", "known_error": "In our tests on 61 crystals, our DFT code and VASP agreed within 0.05 eV on a centre and 1 point on a share nine times in ten, but another choice of orbitals often changes a share by 10 to 60% of itself, and typically moves a centre by 0.1 eV, or by 0.3 for an early metal's d and 0.7 for a metal's p."}, "notes": ["Our DFT code projects the states on free atoms' orbitals, made orthogonal by Löwdin's method, and our own script averages over energy, so counts and shares are approximate.", "A shell's centre is the mean energy of the middle 80% of its filled states, over all its element's atoms, and its marks are the means around their 10% and 90% points. Its count includes its share of the bonds, so a formally empty shell has one too.", "What a shell has below the lowest energy that is counted, as in the 2s bands of N, O and F, is left out, so its count can be short.", "Energies are from the valence-band top, and states are counted down to −12 eV. A shell may have gaps between its marks, so its centre is a mean and needn't be a level. Weight in a distant band can pull a mark far out, and the centre too.", "The shares of the highest filled and the lowest empty state are means over any states that are degenerate with them. Those within 0.3 eV can differ, since a flatter band nearby can outweigh that state.", "The rest of the states lies in shells that aren't named, such as most elements' outer s, or in no orbital, as between the atoms. Most metals' empty p shells aren't projected on, so their neighbours' counts and shares take in part of that weight.", "The remaining notes are on the crystal's structure and ground state.", "The gap in r²SCAN is typically 20 to 30% too narrow, by our tests."], "caution": "The crystal's structure or ground state is in some doubt; see the notes after the results.", "structure": {"cell": {"a": 5.377, "b": 14.482, "c": 9.941, "beta": 91.56}, "sites": [["Zr", "4c", 0.25, 0.25, 0], ["Zr", "4e", 0, 0.0835, 0.25], ["S", "8f", 0.2475, 0.392, 0.4292], ["O", "8f", 0.0009, 0.3497, 0.0845], ["O", "8f", 0.0637, 0.1815, 0.5899], ["O", "8f", 0.2114, 0.1686, 0.1597], ["O", "8f", 0.2209, 0.0672, 0.4347], ["O", "8f", 0.2268, 0.0372, 0.6733]], "relaxed_in": "r²SCAN", "starting_structure": "a calculated one from the Open Quantum Materials Database"}, "values": {"filled_shells": {"Zr 4d": {"electrons_per_atom": 1.8, "centre_eV": -3.0, "lower_mark_eV": -7.7, "upper_mark_eV": -0.8}, "S 3p": {"electrons_per_atom": 1.2, "centre_eV": -6.7, "lower_mark_eV": -7.4, "upper_mark_eV": -4.0}, "O 2p": {"electrons_per_atom": 4.9, "centre_eV": -2.81, "lower_mark_eV": -7.1, "upper_mark_eV": -0.6}}, "shares_within_0.3_eV_of_the_valence_band_top_percent": {"O 2p": 95, "Zr 4d": 3, "the rest": 2}, "shares_within_0.3_eV_of_the_conduction_band_bottom_percent": {"Zr 4d": 84, "O 2p": 8, "S 3p": 4, "the rest": 4}, "shares_of_the_highest_filled_state_percent": {"O 2p": 98, "the rest": 2}, "shares_of_the_lowest_empty_state_percent": {"Zr 4d": 85, "S 3p": 5, "O 2p": 5, "the rest": 4}}, "ground_state": {"method": "r²SCAN", "program": "our DFT code", "energy_above_hull_meV_per_atom": 15, "magnetic_order": "none"}, "notes_on_the_results": {"notes": ["The remaining notes are on the crystal's structure and ground state.", "Another structure of this formula, one built by analogy with a form of TiSO₅, in space group Pnma, lies 10 meV per atom below the crystal."]}, "run_times": {"this_property": ["Our DFT code, r²SCAN single point with density of states (28 atoms, 75 k-points, 726-point k-mesh for the density of states): 67 s on 16 vCPUs (AMD EPYC)."]}}